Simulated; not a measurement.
{"formula": "ScMgIr", "space_group": "P-62m", "property": "orbital make-up of the electronic states", "method": {"name": "r²SCAN, with Löwdin's projections of the states", "program": "our DFT code", "known_error": "In our tests on 61 crystals, our DFT code and VASP agreed within 0.05 eV on a centre and 1 point on a share nine times in ten, but another choice of orbitals often changes a share by 10 to 60% of itself, and typically moves a centre by 0.1 eV, or by 0.3 for an early metal's d and 0.7 for a metal's p."}, "notes": ["Our DFT code projects the states on free atoms' orbitals, made orthogonal by Löwdin's method, and our own script averages over energy, so counts and shares are approximate.", "A shell's centre is the mean energy of the middle 80% of its filled states, over all its element's atoms, and its marks are the means around their 10% and 90% points. Its count includes its share of the bonds, so a formally empty shell has one too.", "Energies are from the Fermi level, and states are counted down to −12 eV, or −17 for Sc 3d. A shell may have gaps between its marks, so its centre is a mean and needn't be a level. Weight in a distant band can pull a mark far out, and the centre too.", "Densities of states are of both spins, and are converged to about 5%, except beside narrow peaks and in dips. Those at the Fermi level are averaged over about 0.1 eV, so beside a steep edge they take in its tail.", "The d shell of Sc is wide enough to take in part of the neighbours' states, so its weight in the filled states and at the Fermi level can be too high.", "These states are calculated without spin–orbit coupling, which would split Ir 5d."], "caution": "Some of these results are doubtful; see the notes after them.", "structure": {"cell": {"a": 7.011, "c": 3.853}, "sites": [["Sc", "3f", 0.4063, 0, 0], ["Mg", "3g", 0.7488, 0, 0.5], ["Ir", "1a", 0, 0, 0], ["Ir", "2d", "1/3", "2/3", 0.5]], "relaxed_in": "r²SCAN", "starting_structure": "a calculated one from the Alexandria database"}, "values": {"filled_shells": {"Sc 3d": {"electrons_per_atom": 1.8, "centre_eV": -2.47, "lower_mark_eV": -4.0, "upper_mark_eV": -0.6}, "Ir 5d": {"electrons_per_atom": 8.5, "centre_eV": -2.61, "lower_mark_eV": -3.6, "upper_mark_eV": -1.6}}, "states_at_the_fermi_level_per_eV_per_atom": 0.45, "mean_states_per_eV_per_atom_in_ranges_from_the_fermi_level": {"−1.5 to 0 eV": 0.42, "−0.3 to 0 eV": 0.34, "0 to 0.3 eV": 0.64, "0 to 1.5 eV": 0.75}, "shares_at_the_fermi_level_percent": {"Sc 3d": 40, "Ir 5d": 19, "the rest": 41}, "states_at_the_fermi_level_per_eV_per_atom_of_its_element": {"Sc 3d": 0.54, "Ir 5d": 0.25}}, "ground_state": {"method": "r²SCAN", "program": "our DFT code", "energy_above_hull_meV_per_atom": 94, "magnetic_order": "none"}, "notes_on_the_results": {"notes": ["Within 1.5 eV of the Fermi level the density of states, per eV and atom and averaged over about 0.1 eV, is highest (1.10) at +1.10 eV. Within 1.5 eV of the Fermi level it is lowest (0.25) at −0.35 eV.", "The rest of the states lies in shells that aren't named, such as most elements' outer s, or in no orbital, as between the atoms. At the Fermi level it is so large that the named shells are a poor description. Most metals' empty p shells aren't projected on, so their neighbours' counts and shares take in part of that weight."]}, "run_times": {"this_property": ["Our DFT code, r²SCAN single point with density of states (9 atoms, 324 k-points, 2,057-point k-mesh for the density of states): 21 s on 16 vCPUs (AMD EPYC)."]}}